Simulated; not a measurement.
{"formula": "Ce7Ni3", "space_group": "P6_3mc", "property": "relaxed structure and ground state", "method": {"name": "AM05", "program": "VASP 6.6.1", "in_general": "The crystal is relaxed with density functional theory in VASP, a plane-wave PAW code, using AM05, a GGA functional, with spin. DFT starts from a learned potential's guess (PET-MAD or PET-OMat) where that lies near the starting structure, and from the starting structure too where the guess goes far. A few collinear magnetic orders are tried wherever a moment survives, and the relaxation keeps the starting symmetry unless such an order lowers it. All this is at 0 K, for perfectly ordered crystals, without zero-point energy, spin–orbit coupling, a Hubbard U or long-range dispersion forces. VASP gives the energies, forces and stresses, and our own optimiser moves the atoms and the cell, with the stress corrected for the finite cutoff."}, "notes": ["Ce's 4f electrons are in the valence. Functionals often place such levels poorly, and we haven't tested AM05 on them."], "caution": "Some of these results are doubtful; see the notes after them.", "structure": {"cell": {"a": 9.305, "c": 5.869}, "sites": [["Ce", "2b", "1/3", "2/3", 0], ["Ce", "6c", 0.1307, 0.8693, 0.18], ["Ce", "6c", 0.4591, 0.5409, 0.4447], ["Ni", "6c", 0.1871, 0.8129, 0.7201]], "relaxed_in": "AM05", "starting_structure": "a measured one from the Crystallography Open Database", "before_relaxation": {"space_group": "P6_3mc", "cell": {"a": 9.92, "c": 6.33}, "sites": [["Ce", "2b", "1/3", "2/3", 0], ["Ce", "6c", 0.125, 0.875, 0.2112], ["Ce", "6c", 0.4609, 0.5391, 0.5123], ["Ni", "6c", 0.1882, 0.8118, 0.7608]]}}, "values": {"volume_Å3_per_atom": 22.0, "density_g_per_cm3": 8.73, "formation_energy_eV_per_atom": -0.103, "band_gap_eV": 0.0, "magnetic_order": "none"}, "measured": ["Measured at an unlisted temperature: a = 9.920 Å and c = 6.330 Å (Roof et al., Acta Crystallographica 14, 1084, 1961; COD 2310310). The relaxed volume is 18.4% smaller. In the measured cell, the relaxed fractional coordinates put every atom within 0.27 Å of its measured place."], "notes_on_the_results": {"notes": ["Relaxed Ce₇Ni₃: space group P6_3mc, 20 atoms in the primitive cell, 22.00 Å³ per atom, 8.73 g/cm³", "Neighbours: Ce1 has 3 Ni at 2.87 Å and 9 Ce (3 at 3.30, 3 at 3.36 and 3 at 3.43 Å). Ce2 has 4 Ni (2 at 2.69, 1 at 2.85 and 1 at 3.30 Å) and 11 Ce at 3.25 to 3.65 Å. Ce3 has 4 Ni (2 at 2.74 and 2 at 3.26 Å, the nearest two 96° apart) and 10 Ce at 3.22 to 3.58 Å. Ni has 9 Ce (6 at 2.69 to 2.87 and 3 at 3.26 to 3.30 Å).", "This relaxation began from a learned potential's guess, far from the starting structure, from which the calculation couldn't be completed.", "Formation energy: −0.103 eV per atom, from fcc Ce (space group Fm-3m) and ferromagnetic fcc Ni (space group Fm-3m).", "Magnetism: no moments. No lower state came from starting with parallel spins.", "Band gap (AM05): none, so it is a metal. The density of states at the Fermi level, averaged over about 0.1 eV, is 2.56 per eV per atom."]}, "run_times": {"this_calculation": ["VASP, AM05 single point, 5 runs (20 atoms): from 7.1 min (96 k-points, light settings) to 14 min (175 k-points) on 32 vCPUs, summing to 50 min.", "The learned potential PET-OMat, finite-difference Hessian to precondition DFT's relaxation, 2 runs (20 atoms): 9 to 10 s each on 4 vCPUs (Intel Xeon).", "VASP, AM05 relaxation, with its SCF unconverged, 3 runs (20 atoms): from 86 min (80 k-points) to 3.1 h (36 k-points, spin-polarised) on 32 vCPUs, summing to 7.2 h.", "VASP, check of an input that wasn't run, unfinished, 2 runs: 1 to 2 s each on 32 vCPUs.", "VASP, AM05 relaxation (20 atoms, 80 k-points, 4 steps): 70 min on 32 vCPUs (Intel Xeon).", "VASP, AM05 single point with band energies (20 atoms, 175 k-points, bands at 47 k-points): 27 min on 32 vCPUs (AMD EPYC).", "Together these used 307 vCPU-hours."]}}